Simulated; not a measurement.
{"formula": "LiTlTeSe3", "space_group": "Cmcm", "property": "band gap", "method": {"name": "HSE06, without phonons or spin–orbit coupling, but for the values that name the coupling", "program": "dft", "known_error": "In our tests HSE06 closed several narrow gaps, of up to 0.3 eV, and an optical one of 0.75 eV. A zero can also be false where the real crystal has a lower symmetry."}, "notes": ["The calculation keeps the crystal's symmetry, so it could miss a gap that needs orbitals or charges to order, or atoms to pair."], "structure": {"cell": {"a": 4.047, "b": 13.437, "c": 11.024}, "sites": [["Li", "4c", 0, 0.4302, 0.25], ["Tl", "4c", 0, 0.7258, 0.25], ["Te", "4a", 0, 0, 0], ["Se", "4c", 0, 0.042, 0.25], ["Se", "8f", 0, 0.3576, 0.0358]], "relaxed_in": "r²SCAN+rVV10", "starting_structure": "a calculated one from the Alexandria database"}, "values": {"band_gap_eV": 0.0, "band_gap_with_spin_orbit_eV": 0.0}, "ground_state": {"method": "r²SCAN+rVV10", "program": "dft", "energy_above_hull_meV_per_atom": 29, "band_gap_eV": 0.0, "band_gap_with_spin_orbit_eV": 0.0, "magnetic_order": "none"}, "notes_on_the_results": {"notes": ["When HSE06 is made self-consistent with spin–orbit coupling, there is still no gap."]}, "run_times": {"this_property": ["HSE06 single point with band energies (12 atoms, 81 k-points, bands at 10 k-points): 2.0 min on 16 vCPUs (Intel Xeon).", "r²SCAN+SOC single point with band energies (12 atoms, 96 k-points, with a search for the band edges over many further k-points): 64 s on 16 vCPUs (Intel Xeon).", "HSE06+SOC single point with band energies (12 atoms, 81 k-points, bands at 2 k-points): 4.9 min on 32 vCPUs (Intel Xeon).", "r²SCAN single point (12 atoms, 40 k-points): 12 s on 4 vCPUs (Intel Xeon).", "r²SCAN single point (12 atoms, 288 k-points): 24 s on 16 vCPUs (Intel Xeon).", "r²SCAN single point with band energies (12 atoms, 180 k-points, bands at 160 k-points): 25 s on 16 vCPUs (Intel Xeon).", "Together these used 3.7 vCPU-hours."]}}